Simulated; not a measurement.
{"material": "amorphous Ta₅₂Ti₂₁Nb₇Te₂₀ oxide", "nominal_atomic_percent": {"Nb": 2.12, "O": 69.65, "Ta": 15.78, "Te": 6.07, "Ti": 6.37}, "how_its_cells_were_made": "The learned potential PET-MAD-S 1.6 cooled 6 melts of about 100 atoms (starting temperature 3800 to 4300 K) at 83 to 95 K/ps, with its pressure corrected to DFT's, to 45% of their starting temperature, and then to 300 K in a few ps. VASP, in r²SCAN+rVV10 without spin, then relaxed each glass's atoms and volume at 0 K. Springs kept the hot anions from pairing. So fast a quench leaves more disorder than a real glass has, and the composition may really crystallise or unmix.", "cell": "Number 1 of 6. One cell's values scatter about the glass's.", "atoms_in_the_cell": {"Nb": 2, "O": 69, "Ta": 16, "Te": 6, "Ti": 6}, "structure": {"method": "A learned potential's quench, last relaxed in r²SCAN+rVV10 by our DFT code.", "cubic_cell_side_angstrom": 11.04, "positions_angstrom": {"Nb": [[10.07, 10.73, 8.74], [9.72, 6.27, 6.38]], "O": [[1.98, 3.9, 4.9], [2.19, 4.86, 2.12], [1.42, 1.09, 2.43], [0.59, 3.26, 7.4], [4.58, 5.11, 3.63], [0.48, 9.51, 8.21], [8.94, 3.05, 0.26], [2.44, 10.87, 0.56], [7.78, 4.7, 9.42], [2.64, 10.97, 4.29], [2.6, 2.14, 10.12], [5.12, 0.21, 5.74], [4.41, 0.69, 8.76], [6.75, 6.84, 2.76], [1.13, 7.06, 0.62], [8.02, 5.7, 6.74], [10.13, 8.59, 10.74], [2.9, 8.88, 2.34], [8.89, 9.29, 8.49], [0.9, 8.46, 5.27], [0.43, 0.61, 9.7], [9.97, 6.72, 8.2], [10.49, 0.57, 1.11], [7.11, 7.37, 9.03], [7.79, 7.93, 0.28], [6.64, 1.59, 0.84], [5.86, 2.68, 8.31], [3.98, 2.32, 4.18], [6.52, 3.77, 5.79], [8.7, 3.12, 7.73], [3.43, 5.73, 6.25], [2.74, 5.41, 10.68], [6.35, 3.79, 2.41], [7.97, 10.51, 1.63], [7.14, 0.3, 7.49], [10.23, 10.39, 3.95], [9.14, 8.17, 2.56], [6.59, 9.16, 3.89], [3.84, 3.05, 1.79], [4.56, 0.3, 2.22], [0.96, 3.06, 0.62], [8.49, 4.52, 3.68], [3.03, 4.41, 8.43], [4.2, 8.1, 4.98], [8.55, 2.14, 5.29], [10.19, 5.56, 1.9], [2.4, 0.07, 6.93], [6.41, 9.0, 6.43], [5.49, 5.29, 8.19], [5.79, 5.94, 0.07], [5.69, 8.87, 1.11], [9.55, 6.07, 10.69], [0.03, 1.92, 4.83], [8.83, 0.5, 10.1], [10.39, 6.38, 4.39], [3.26, 2.55, 6.87], [0.98, 6.03, 6.58], [6.51, 1.55, 3.74], [5.93, 9.72, 9.51], [4.28, 7.42, 9.7], [9.13, 1.86, 2.67], [0.48, 8.04, 2.65], [2.2, 6.59, 3.96], [9.19, 8.01, 5.65], [10.04, 0.73, 7.24], [4.52, 3.69, 10.35], [2.81, 8.38, 7.31], [10.07, 4.4, 5.73], [4.11, 6.68, 1.74]], "Ta": [[5.67, 5.59, 2.01], [6.9, 4.23, 7.64], [8.89, 7.66, 9.5], [2.48, 7.26, 5.73], [10.04, 2.57, 6.51], [8.57, 1.13, 0.86], [5.91, 8.04, 10.43], [10.72, 1.01, 3.26], [3.9, 2.66, 8.82], [2.33, 7.06, 2.12], [3.47, 1.04, 5.5], [2.05, 4.38, 6.73], [10.42, 8.48, 4.21], [5.45, 1.96, 2.26], [1.17, 1.18, 0.3], [10.36, 7.35, 1.16]], "Te": [[2.33, 9.87, 8.32], [6.93, 10.69, 5.68], [6.01, 7.7, 5.0], [9.49, 4.24, 9.97], [10.34, 4.65, 3.54], [6.25, 0.52, 9.17]], "Ti": [[4.33, 5.56, 9.71], [7.33, 8.82, 1.95], [2.9, 10.66, 2.39], [3.19, 4.02, 3.49], [7.41, 3.13, 4.34], [2.66, 3.84, 0.46]]}}, "density": {"method": "The volume that VASP's r²SCAN+rVV10 gave after the learned potential's quench.", "known_error": "It was 4% from the measured density (root mean square) in 45 oxide glasses and dense films.", "g_per_cm3": 6.46}, "thermal_conductivity": {"method": "Calculated by the harmonic theory of Allen and Feldman, in r²SCAN+rVV10 without spin, by our plane-wave PAW DFT code. That relaxed the cell's atoms again at its volume, to 0.003 eV/Å, and found its force constants by perturbation theory, at 500 eV and Γ. They were interpolated to 4×4×4 wavevectors, with the long-ranged forces of the Born charges. A mode's diffusivity sums its couplings to the others by the heat flux, and we gave that sum's delta function a Gaussian's standard deviation of 1.1 meV, which is four spacings of the lower half of the modes. The modes have Bose–Einstein statistics, and the structure is frozen at every temperature. Anharmonicity, the long free paths of sound waves, any electrons' heat and a film's interfaces are left out.", "known_error": "It usually reads low, and it failed its check on films. For about 55 bulk oxide glasses at room temperature, it gave a median 0.8 of the measured value, and 0.65 to 1.1 for eight in ten. About a quarter of those were measured as diffusivities, which we multiplied by our own heat capacities. For 19 oxide and nitride films the median was 0.8 too, but that range was 0.5 to 1.6, and it predicted the changes between one laboratory's films no better than assuming none. In–Zn and In–Ga–Zn oxides read 0.45 to 0.75, and no oxide of Hf or Zr could be checked. Other temperatures are nearly unchecked, and the cold values can be much lower still, as Si₃N₄'s was at 100 K.", "at_300_k_w_per_m_k": 0.639, "along_x_y_and_z_at_300_k_w_per_m_k": [0.576, 0.674, 0.668], "by_temperature_w_per_m_k": {"100 K": 0.334, "150 K": 0.449, "200 K": 0.532, "250 K": 0.594, "300 K": 0.639, "400 K": 0.699, "500 K": 0.734, "600 K": 0.756}}, "dielectric_response": {"method": "Perturbation theory in r²SCAN+rVV10 by our DFT code, on a shifted 2×2×2 mesh, with the ions' part from the harmonic modes at Γ. One soft mode can dominate that part in a cell.", "known_error": "These weren't themselves checked against measurements. In 356 oxide cells both constants were a median 2% above those of a method in VASP, whose static constant erred by about 25% against measured oxides. That one was 1.6 to 1.8 times too high for five of nine films with much La or Zr, and only 0.4 to 0.6 of the four highest measured constants, those of Nb₂O₅, SrTa₂O₆, LaLuO₃ and a bismuth borate.", "electronic_dielectric_constant": 4.62, "static_dielectric_constant": 21.8, "mean_born_charges_e": {"Nb": 6.32, "O": -2.48, "Ta": 6.41, "Te": 4.31, "Ti": 5.02}}, "run_times": ["r²SCAN+rVV10 relaxation, perturbation theory with a field and Allen–Feldman sums in our DFT code (99 atoms): 632 s on 16 vCPUs (AMD EPYC)."]}